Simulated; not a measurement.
{"formula": "Sc2MgIr4Ga", "space_group": "P4/mmm", "property": "electron–phonon coupling and superconductivity", "method": {"name": "Harmonic phonons and their coupling to the electrons by linear response in PBEsol, with spin–orbit coupling, and then the isotropic Eliashberg equations, with an assumed μ* of 0.13, the conventional value (arXiv:cond-mat/9604124), which we take at the phonons' root mean square energy", "program": "dft", "known_error": "In our tests on 11 heavy superconductors it gave 0.4 to 3.4 times the measured transition temperatures, and typically 0.8 times."}, "notes": ["The mesh of phonons stands for a supercell 12 Å wide. The electrons' smearing of 0.4 eV, with which the phonons were calculated, can hide a weak charge-density wave. For the sums over the Fermi surface, the phonons and their coupling were interpolated onto a much denser mesh.", "A transition temperature of zero means that none was found down to 0.1 K.", "It's in PBEsol since we don't run r²SCAN's linear response with spin–orbit coupling."], "caution": "Some of these results are doubtful; see the notes after them.", "structure": {"cell": {"a": 4.426, "c": 6.259}, "sites": [["Sc", "1a", 0, 0, 0], ["Sc", "1d", 0.5, 0.5, 0.5], ["Mg", "1b", 0, 0, 0.5], ["Ir", "4i", 0, 0.5, 0.245], ["Ga", "1c", 0.5, 0.5, 0]], "relaxed_in": "r²SCAN", "starting_structure": "a calculated one from the Open Quantum Materials Database"}, "values": {"electron_phonon_coupling_lambda": 0.15, "lambda_by_the_element_that_moves": {"Sc": 0.03, "Mg": 0.01, "Ir": 0.1, "Ga": 0.01}, "three_lowest_branches_share_of_lambda_percent": 26, "most_strongly_coupled_share_of_the_zone_that_gives_half_of_lambda_percent": 41, "superconducting_temperature_K": 0.0, "superconducting_temperature_at_other_mu_star_K": {"0.10": 0, "0.16": 0}, "superconducting_temperature_anisotropic_K": 0.0, "sommerfeld_coefficient_with_phonon_enhancement_mJ_per_K2_per_mol_of_formula_units": 6.8, "states_of_both_spins_at_fermi_level_per_eV_per_atom": 0.31, "plasma_energy_eV": 4.6, "root_mean_square_fermi_speed_1e6_m_per_s": 0.62, "coupling_weighted_logarithmic_mean_phonon_energy_meV": 16, "coupling_weighted_root_mean_square_phonon_energy_meV": 20, "lambda_times_mean_square_phonon_energy_meV2": 64, "phonon_energy_below_which_half_of_lambda_lies_meV": 14, "highest_phonon_energy_meV": 45}, "ground_state": {"method": "r²SCAN", "program": "dft", "energy_above_hull_meV_per_atom": 4, "magnetic_order": "none"}, "notes_on_the_results": {"notes": ["The values aren't for the structure given, but for the one to which it relaxes again in PBEsol without spin–orbit coupling, where its volume is 1.5% smaller.", "With an eighth of the points on the mesh for the Fermi surface, λ comes out within 1%. The full mesh's density of states is within 3% of the converged one. The phonons' own mesh wasn't refined. At q = (0.5, 0, 0), q = (0.5, 0, 0.5), q = (0.5, 0.5, 0) and q = (0.5, 0.5, 0.5) in the reciprocal axes of the cell that is given, where a distortion would double the primitive cell, the phonons are merely interpolated, so an instability there could be missed."]}, "run_times": {"this_property": ["PBEsol single point, 2 runs (8 atoms): 4 s (72 k-points) and 10 s (720 k-points) on 4 vCPUs (Intel Xeon).", "PBEsol relaxation (8 atoms, 294 k-points, 5 steps): 10 s on 4 vCPUs (Intel Xeon).", "PBEsol+SOC DFPT electron–phonon coupling with its ground state, Boltzmann resistivity and Eliashberg equations (8 atoms, 486 k-points, 18-point q-mesh, 9,216-point fine k- and q-mesh): 32 min on 60 vCPUs (Intel Xeon).", "Together these used 32 vCPU-hours."]}}